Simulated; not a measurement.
{"title": "On GaF₃(01-12) at its fivefold site, AlCl(CH₃)₂ hands one Cl to one Ga atom, and leaves with one of the surface's halogen atoms", "sort": "barrier of a ligand exchange", "process": "A model of a step in thermal atomic layer etching. Materials and reagents are varied systematically, so this pair needn't be a known or workable etch.", "equation": "F* + AlCl(CH₃)₂ → Cl* + AlF(CH₃)₂", "notation": "A star marks what is bound to the surface. Each gas is the one written molecule, though some would condense or form dimers, as those of Al and Ga do strongly.", "surface": "GaF₃(01-12) at its fivefold site. The reacting atom is one of the top Ga atoms, chosen for its low coordination. It starts with 5 F as neighbours, of which no F is terminal. Only paths that hand the ligand to that atom were searched.", "series": [{"series": "On fluorides and fluorinated surfaces, AlCl(CH₃)₂ hands one Cl to a metal atom, and leaves with one of the surface's halogen atoms", "what_changes": "the surface", "here": "GaF₃(01-12) at its fivefold site"}, {"series": "On surfaces of GaF₃, AlCl(CH₃)₂ hands one Cl to a metal atom, and leaves with one of the surface's halogen atoms", "what_changes": "the face or the site", "here": "GaF₃(01-12) at its fivefold site"}, {"series": "On the fivefold site of the (01-12) face of a trifluoride of corner-sharing octahedra, AlCl(CH₃)₂ hands one Cl to a metal atom, and leaves with one of the surface's halogen atoms", "what_changes": "the compound", "here": "GaF₃"}, {"series": "On GaF₃(01-12) at its fivefold site, a reagent hands one Cl to one Ga atom, and leaves with one of the surface's halogen atoms", "what_changes": "the reagent", "here": "AlCl(CH₃)₂"}, {"series": "On GaF₃(01-12) at its fivefold site, a compound of Al hands one Cl to one Ga atom, and leaves with one of the surface's halogen atoms", "what_changes": "the ligands that stay", "here": "AlCl(CH₃)₂"}, {"series": "On GaF₃(01-12) at its fivefold site, Al(CH₃)₂L hands one L to one Ga atom, and leaves with one of the surface's halogen atoms", "what_changes": "the ligand L", "here": "Cl"}, {"series": "On GaF₃(01-12) at its fivefold site, AlCl(CH₃)₂ hands one Cl after another to one Ga atom", "what_changes": "the number that the atom has already", "here": 0}], "method": {"slab": "The slab was cut from the crystal, at r²SCAN+rVV10's lattice, as a stoichiometric and nonpolar one whose ending the learned potential PET-MAD chose. Both its sides were relaxed in r²SCAN+rVV10 before its lowest atoms were held. For this record DFT relaxed all but the 56 held atoms of the slab's 192 (Ga₄₈F₁₄₄), in a periodic cell of 14.21 by 14.21 Å at 86° (2.01 nm²) that is 27.5 Å high.", "dft": "Plane-wave PAW DFT, with a cutoff of 570 eV (around which the plane waves fade out), the Γ point alone, Gaussian smearing of 0.02 eV and a dipole correction. Each gas is one molecule in a box, at the same cutoff. Structures were converged on r²SCAN+rVV10's own forces, to 0.03 eV/Å unless a doubt says otherwise, by our optimiser, in which a learned potential only chooses the next point. Each energy is then a single point with a search for lower electronic states, magnetic ones included. The values in HSE06-D3(BJ), rev-vdW-DF2, RPBE and ωB97M-V are such single points on r²SCAN+rVV10's structures, and not those methods' own minima or saddles. RPBE has no dispersion term, so can put a state that dispersion binds, as it does a large adsorbed molecule, far too high.", "search": "Paths were searched with the potential PET-MAD (PET-MAD-S 1.6, learned from r²SCAN without spin), with D3(BJ) added. From 16 choices of reacting atoms it relaxed 247 poses with the bonds half made, tried to climb from 50 of them to saddles, and drove the bonds from 20 other starts, and found 25 paths, repeats included. The choices were of these sorts: Al goes to a terminal F that isn't bonded to that Ga atom; Al goes to a bridging F of the same Ga atom; Al goes to a bridging F that isn't bonded to that Ga atom. 2 of the lowest paths were then tried in DFT. The record gives one that runs downhill from the gas if there is one, and otherwise the lowest, preferring those without side reactions. A lower path, or another reaction altogether, may exist. Any barrier between the gas and the path's start wasn't searched for in DFT. Where a path's products lie above its saddle, it was ranked mostly by their energy in the potential. The potential also searched for deeper bound states, from about 30 starts in which the ligand had already passed.", "zero_point_terms": "They are harmonic, from the vibrations of 18 atoms at and around the reacting bonds, with all the others held."}, "known_errors": ["This sort missed our check against the temperatures at which chlorosilanes begin to exchange Cl for F on fluoride powders, which tests only an order. Over 14 cases, the path's highest point over the free reagent in r²SCAN+rVV10 put 16 of 22 like pairs (73%) in the measured order, where the mark was 75% and chance gives 50%. No other reagent or sort of surface was tested. Si(CH₃)₄, which doesn't react, lay above SiCl₄ on 5 of the 5 fluorides that have both values, where the mark was 5 of 6. No single step's measured barrier was found.", "A search with twice the effort and another seed led DFT to a highest saddle or a product over 0.1 eV lower in 8 of 28 repeated cases (by up to 1.19 eV), and to another sort of outcome in 3. On bare oxides alone, it found a lower one in 4 of 7. A finer k-mesh changed 14 cases' energies by 0.003 eV on average (0.4% of their mean size), and by at most 0.01.", "Molecules and crystals passed our check of the changes between like cases, against measured or tabulated enthalpies, which include the vibrations that these energies lack. r²SCAN+rVV10's mean errors, with their shares of the enthalpies' mean size, were 0.17 eV (5%) for 19 sublimations of halides, 0.10 eV (9%) for 13 gaseous dimers and adducts, 0.31 eV (33%) for 9 gas reactions that each exchange two to four F for Cl (half of it from InF₃ alone) and 0.33 eV (35%) for 4 reactions that form gaseous acetylacetonates. In the first two groups its values mostly lie above the enthalpies. On r²SCAN+rVV10's structures the four shares were 4, 8, 50 and 52% in HSE06-D3(BJ); 11, 10, 39 and 46% in rev-vdW-DF2; 43, 42, 41 and 53% in RPBE; 4, 5, 35 and 24% in ωB97M-V.", "Energies are electronic ones, extrapolated to no smearing, with no zero-point, thermal or entropy terms and no spin–orbit coupling. They hold for this slab and coverage, and the slab's size wasn't varied for this case."], "reacting_bonds": {"site_and_mechanism": "Al goes to a terminal F that isn't bonded to that Ga atom", "bonds_to_form": ["Cl194–Ga44", "Al193–F183"], "bonds_to_break": ["Al193–Cl194"]}, "outcome": "No saddle was found on this path. The atoms were dragged into the product's bonding, and fell out of it when they were let go. So as far as it was followed, this path needs only the rise to the products apart. The rest of the way to the gas wasn't calculated. Off this path, a larger rise is the leaving molecule's desorption (with any later settling of the surface), after the exchange, from the most strongly bound state that a separate search found.", "values": [{"quantity": "rise with no saddle", "definition": "The energy of the products apart less that of the path's start. r²SCAN+rVV10 found no saddle on the way. The other methods didn't test for one.", "eV": {"HSE06-D3(BJ)": 1.75, "rev-vdW-DF2": 1.52, "RPBE": 0.72, "ωB97M-V": 1.79}, "zero_point_term_to_add_eV": {"r²SCAN+rVV10": -0.06}}, {"quantity": "adsorption energy", "definition": "The energy of the path's start less that of the reactants apart. It's negative where the gas binds. That state is a chemically bound adduct, with Al193–F183 formed. Only places near the reacting sites were searched.", "eV": {"r²SCAN+rVV10": -2.33, "HSE06-D3(BJ)": -2.2, "rev-vdW-DF2": -2.0, "RPBE": -1.06, "ωB97M-V": -2.27}, "agreement": "The slab's 4 methods with dispersion agree on the sign, and span 0.33 eV, or 14% of r²SCAN+rVV10's value. RPBE, without dispersion, has the same sign as r²SCAN+rVV10.", "zero_point_term_to_add_eV": {"r²SCAN+rVV10": 0.05}}, {"quantity": "reaction energy", "definition": "The energy of the products apart less that of the reactants apart. It's negative where the step releases energy. The surface after was relaxed from this path's end, and may not be in its lowest form.", "eV": {"r²SCAN+rVV10": -0.43, "HSE06-D3(BJ)": -0.46, "rev-vdW-DF2": -0.48, "RPBE": -0.33, "ωB97M-V": -0.48}, "agreement": "The slab's 4 methods with dispersion agree on the sign, and span 0.05 eV, or 12% of r²SCAN+rVV10's value. RPBE, without dispersion, has the same sign as r²SCAN+rVV10.", "zero_point_term_to_add_eV": {"r²SCAN+rVV10": 0.0}}, {"quantity": "energy of the deepest bound state that a separate search found", "definition": "From the reactants apart. The potential proposed it, and DFT relaxed it. The way into it wasn't calculated. In it the exchange is done, and the molecule that is to leave is still adsorbed. It has the bonds Ga29–F183 1.87, Ga45–Cl194 2.14, F183–Al193 1.80, F184–Al193 1.85, Al193–C195 1.93 and Al193–C199 1.94 Å.", "eV": {"r²SCAN+rVV10": -3.1, "HSE06-D3(BJ)": -2.93, "rev-vdW-DF2": -2.71, "RPBE": -1.7, "ωB97M-V": -3.05}, "agreement": "The slab's 4 methods with dispersion agree on the sign, and span 0.39 eV, or 13% of r²SCAN+rVV10's value. RPBE, without dispersion, has the same sign as r²SCAN+rVV10."}, {"quantity": "rise from that state", "definition": "The energy of the leaving gas and the surface after the step, less that state's. It is the leaving molecule's desorption (with any later settling of the surface), after the exchange, from the most strongly bound state that a separate search found. It matters only if the molecule reaches that state. The other values count from the path's own states.", "eV": {"r²SCAN+rVV10": 2.67, "HSE06-D3(BJ)": 2.48, "rev-vdW-DF2": 2.23, "RPBE": 1.36, "ωB97M-V": 2.57}, "agreement": "The slab's 4 methods with dispersion span 0.44 eV, or 16% of r²SCAN+rVV10's value."}], "notes": ["Once the gas had left, the ligand moved to another atom, from Ga44 to Ga45.", "DFT also converged a saddle of a proposed path, at -1.97 eV from the reactants apart, which isn't on the path that is given."], "states": {"about": "All of these are r²SCAN+rVV10's, unless a key names another method. An atom's number is its place in the cell, and a bonded neighbour is any atom within about 1.3 times the sum of the covalent radii, which at a saddle can be a mere contact. Energies count from the surface before the step, with any arriving gas far away. A slab's gap and edges are those of the whole thin slab at its k-points, surface states and underside included, so they aren't the material's own. Where a molecule has no bound empty level, its LUMO is a state of its box. The dipole is the whole cell's, and is positive where its positive end is on top.", "in_order": [{"state": "the surface before the step", "is": "a minimum", "bonded_neighbours_Å": {"Ga44": "F173 1.83, F96 1.84, F172 1.84, F171 1.85, F175 1.85", "F183": "Ga45 1.74"}, "bader_charges_e": {"Ga44": 2.23, "F183": -0.72}, "gap_eV": {"r²SCAN+rVV10": 4.49, "HSE06-D3(BJ)": 6.03}, "band_edges_from_the_vacuum_eV": {"r²SCAN+rVV10": {"highest_filled": -10.25, "lowest_empty": -5.76}, "HSE06-D3(BJ)": {"highest_filled": -11.43, "lowest_empty": -5.4}}, "dipole_e_Å": 0.0}, {"state": "the arriving gas", "is": "a molecule of AlC₂H₆Cl", "lengths_Å": {"Al193–Cl194": 2.11}, "bonded_neighbours_Å": {"Al193": "C199 1.94, C195 1.94, Cl194 2.11", "Cl194": "Al193 2.11"}, "bader_charges_e": {"Al193": 2.36, "Cl194": -0.85}, "homo_lumo_gap_eV": {"r²SCAN+rVV10": 5.82, "HSE06-D3(BJ)": 6.49}}, {"state": "the path's start", "is": "a minimum", "energy_eV": -2.33, "lengths_Å": {"Cl194–Ga44": 2.28, "Al193–F183": 1.82, "Al193–Cl194": 2.33}, "bonded_neighbours_Å": {"Ga44": "F172 1.88, F96 1.89, F171 1.89, F173 1.93, F175 1.93, Cl194 2.28", "F183": "Al193 1.82, Ga45 1.86", "Al193": "F183 1.82, C195 1.93, C199 1.93, Cl194 2.33", "Cl194": "Ga44 2.28, Al193 2.33"}, "bader_charges_e": {"Ga44": 2.16, "F183": -0.84, "Al193": 2.42, "Cl194": -0.69, "sum over the atoms from the gas": 0.24}, "gap_eV": {"HSE06-D3(BJ)": 2.91}, "dipole_e_Å": 0.48}, {"state": "the path's end", "is": "no minimum, but the point to which the atoms were dragged", "energy_eV": -0.44, "lengths_Å": {"Cl194–Ga44": 2.51, "Al193–F183": 1.67, "Al193–Cl194": 3.73}, "other_bonds_since_the_reactants": "Ga45–Cl194 formed, and Ga45–F183 parted"}, {"state": "the surface after the step", "is": "a minimum", "lengths_Å": {"Cl194–Ga44": 3.86}, "bonded_neighbours_Å": {"Ga44": "F173 1.83, F96 1.84, F172 1.84, F171 1.84, F175 1.85", "Cl194": "Ga45 2.14"}, "bader_charges_e": {"Ga44": 2.22, "Cl194": -0.56}, "gap_eV": {"r²SCAN+rVV10": 3.32, "HSE06-D3(BJ)": 4.38}, "band_edges_from_the_vacuum_eV": {"r²SCAN+rVV10": {"highest_filled": -9.01, "lowest_empty": -5.69}, "HSE06-D3(BJ)": {"highest_filled": -9.7, "lowest_empty": -5.33}}, "dipole_e_Å": 0.09, "other_bonds_since_the_reactants": "Ga45–Cl194 formed"}, {"state": "the leaving gas", "is": "a molecule of AlC₂H₆F", "lengths_Å": {"Al193–F183": 1.66}, "bonded_neighbours_Å": {"F183": "Al193 1.66", "Al193": "F183 1.66, C199 1.94, C195 1.94"}, "bader_charges_e": {"F183": -0.89, "Al193": 2.41}, "homo_lumo_gap_eV": {"r²SCAN+rVV10": 6.15, "HSE06-D3(BJ)": 6.69}}]}, "structures": {"about": "Positions in Å of the reacting groups and the atoms that hold them, with the vacuum along +z. The minima and saddles are r²SCAN+rVV10's. The slab is periodic in its plane, so two bonded atoms may be printed a cell apart.", "the path's start": "Ga44 1.25 7.73 14.98; Ga45 1.00 4.16 14.98; F96 -0.55 7.28 15.34; F171 3.02 8.10 14.44; F172 0.92 9.54 15.35; F173 0.72 8.06 13.15; F175 1.51 5.88 14.47; F183 0.58 4.61 16.73; Al193 0.80 5.60 18.24; Cl194 1.86 7.37 17.15; C195 -0.95 6.15 18.82; H196 -1.51 5.31 19.26; H197 -0.88 6.91 19.60; H198 -1.57 6.57 18.03; C199 2.23 4.77 19.25; H200 2.74 5.50 19.89; H201 1.85 3.99 19.91; H202 2.99 4.32 18.61", "the surface after the step": "Ga44 1.17 7.77 14.68; Ga45 0.97 4.22 15.15; F96 -0.48 7.34 15.36; F171 2.97 8.10 14.46; F172 1.01 9.45 15.43; F173 0.60 8.19 12.99; F175 1.54 5.97 14.47; Cl194 0.57 4.86 17.15", "the deeper bound state": "Ga29 -2.06 11.26 14.88; Ga44 1.16 7.77 14.65; Ga45 0.97 4.24 15.14; F96 -0.47 7.35 15.36; F171 2.95 8.11 14.46; F172 1.00 9.48 15.38; F173 0.60 8.20 12.97; F175 1.55 5.98 14.44; F183 -1.43 10.90 16.60; F184 1.07 11.75 16.72; Al193 -0.25 11.25 17.93; Cl194 0.60 4.90 17.14; C195 -0.80 12.87 18.82; H196 -0.03 13.23 19.51; H197 -1.02 13.69 18.13; H198 -1.70 12.71 19.41; C199 0.32 9.56 18.69; H200 1.26 9.66 19.23; H201 -0.42 9.18 19.40; H202 0.46 8.78 17.94"}, "run_times": ["search for a molecule's low forms with the learned potential OrbMol-v2, 2 runs (10 atoms): 18 to 21 s each on 8 vCPUs (AMD EPYC).", "search for the step's paths with the learned potential PET-MAD and D3(BJ) (202 atoms): 11,996 s on 16 vCPUs (AMD EPYC).", "r²SCAN+rVV10 relaxation, with the learned potential PET-MAD choosing the steps, 12 runs (192 to 202 atoms): 59 to 330 s each on 16 vCPUs (AMD EPYC, Intel Xeon).", "r²SCAN+rVV10 single point, with a search for lower electronic states, 14 runs (192 to 202 atoms): 102 to 477 s each on 16 vCPUs (AMD EPYC, Intel Xeon).", "r²SCAN+rVV10 relaxation of a molecule in the DFT code, with the learned potential PET-MAD choosing the steps, 3 runs (10 atoms): 19 to 143 s each on 8 vCPUs (AMD EPYC, Intel Xeon).", "r²SCAN+rVV10 single point of a molecule in the DFT code, with a search for lower electronic states, 5 runs (10 atoms): 26 to 77 s each on 8 vCPUs (AMD EPYC, Intel Xeon).", "r²SCAN+rVV10 search for saddles and their ends in the DFT code, with the learned potential PET-MAD choosing the steps (202 atoms): 2,823 s on 16 vCPUs (AMD EPYC).", "rev-vdW-DF2 single point of a molecule in the DFT code, with a search for lower electronic states, 4 runs (10 atoms): 18 to 64 s each on 8 vCPUs (AMD EPYC, Intel Xeon).", "RPBE single point of a molecule in the DFT code, with a search for lower electronic states, 4 runs (10 atoms): 11 to 36 s each on 8 vCPUs (AMD EPYC, Intel Xeon).", "HSE06-D3(BJ) single point of a molecule in the DFT code, with a search for lower electronic states, 4 runs (10 atoms): 29 to 83 s each on 8 vCPUs (AMD EPYC, Intel Xeon).", "ωB97M-V single point of a molecule in the DFT code, with a search for lower electronic states, 2 runs (10 atoms): 50 to 174 s each on 8 vCPUs (AMD EPYC, Intel Xeon).", "rev-vdW-DF2 single point, with a search for lower electronic states, 4 runs (192 to 202 atoms): 66 to 187 s each on 16 vCPUs (AMD EPYC, Intel Xeon).", "RPBE single point, with a search for lower electronic states, 4 runs (192 to 202 atoms): 50 to 146 s each on 16 vCPUs (AMD EPYC, Intel Xeon).", "HSE06-D3(BJ) single point, with a search for lower electronic states, 3 runs (192 atoms): 19 to 21 s each on one H200.", "ωB97M-V single point, with a search for lower electronic states, 3 runs (192 atoms): 53 to 58 s each on one H200.", "rev-vdW-DF2 single points on 2 structures in the DFT code, with a search for lower electronic states (202 atoms): 244 s on 16 vCPUs (AMD EPYC).", "RPBE single points on 2 structures in the DFT code, with a search for lower electronic states (202 atoms): 150 s on 16 vCPUs (AMD EPYC).", "HSE06-D3(BJ) single points on 2 structures in the DFT code, with a search for lower electronic states (202 atoms): 1,688 s on 16 vCPUs (Intel Xeon).", "a run of the DFT code that needed more memory (192 atoms): 1,351 s on 16 vCPUs (Intel Xeon).", "ωB97M-V single points on 2 structures in the DFT code, with a search for lower electronic states (202 atoms): 3,386 s on 32 vCPUs (Intel Xeon).", "r²SCAN+rVV10 force constants by finite differences in the DFT code, 3 runs (192 to 202 atoms): 720 to 3,042 s each on 16 vCPUs (AMD EPYC).", "r²SCAN+rVV10 force constants by finite differences in the DFT code, 2 runs (10 atoms): 241 to 899 s each on 8 vCPUs (AMD EPYC, Intel Xeon).", "search for bound states with the learned potential PET-MAD and D3(BJ) (202 atoms): 623 s on 16 vCPUs (AMD EPYC).", "HSE06-D3(BJ) single point, with a search for lower electronic states (202 atoms): 27 s on one H100.", "ωB97M-V single point, with a search for lower electronic states (202 atoms): 78 s on one H100.", "search for low forms with the learned potential PET-MAD and D3(BJ) (192 atoms): 2,413 s on 16 vCPUs (AMD EPYC).", "r²SCAN+rVV10 relaxation of a molecule in the DFT code, with the learned potential OrbMol-v2 choosing the steps, 2 runs (10 atoms): 19 to 28 s each on 16 vCPUs (AMD EPYC).", "a run of the DFT code that needed more memory, 2 runs (10 atoms): 33 to 49 s each on 8 vCPUs (AMD EPYC).", "ωB97M-V single point of a molecule in the DFT code, with a search for lower electronic states, 2 runs (10 atoms): 17 to 19 s each on one H200."]}